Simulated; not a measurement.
{"formula": "Mg2As2O7", "space_group": "C2/m", "property": "effective masses", "method": {"name": "r²SCAN without spin–orbit coupling or phonons, as the bare bands' conductivity masses, averaged over each edge's carriers at 300 K", "program": "The DFT code and BoltzTraP2 26.3.1", "known_error": "In our tests against HSE06 with spin–orbit coupling, r²SCAN's mean masses were 8% off for the electrons of 12 semiconductors and 13% off for the holes of nine, which were mostly too light."}, "notes": ["A carrier's mass is the harmonic mean over directions.", "The distance to the next band is the least at one k-point, among the states within 0.1 eV of the edge.", "The remaining notes are on the crystal's structure and ground state.", "The gap in r²SCAN is typically 20 to 30% too narrow, by our tests."], "structure": {"cell": {"a": 6.564, "b": 8.528, "c": 4.773, "beta": 103.41}, "sites": [["Mg", "4g", 0, 0.3109, 0], ["As", "4i", 0.2344, 0, 0.4014], ["O", "2c", 0, 0, 0.5], ["O", "4i", 0.4025, 0, 0.7255], ["O", "8j", 0.2338, 0.1639, 0.2093]], "relaxed_in": "r²SCAN", "starting_structure": "a measured one from the Crystallography Open Database"}, "values": {"electron_mass_mₑ": 0.43, "electron_masses_by_direction_mₑ": {"at 26° from c": 0.38, "at 26° from the normal to the bc plane": 0.46, "along b": 0.47}, "electron_density_of_states_mass_mₑ": 0.42, "effective_density_of_conduction_states_at_300_K_per_cm3": 6.9e+18, "conduction_bottom_at": "Γ", "distance_to_the_next_conduction_band_eV": 3.4, "hole_mass_mₑ": 2.3, "hole_masses_by_direction_mₑ": {"at 38° from a": 1.2, "along b": 4.1, "at 38° from the normal to the ab plane": 4.2}, "hole_density_of_states_mass_mₑ": 3.2, "effective_density_of_valence_states_at_300_K_per_cm3": 1.4e+20, "valence_top_at": "Γ", "distance_to_the_next_valence_band_eV": 0.11}, "ground_state": {"method": "r²SCAN", "program": "dft", "energy_above_hull_meV_per_atom": 0, "magnetic_order": "none"}, "run_times": {"this_property": ["r²SCAN single point with band energies (11 atoms, 80 k-points, bands at 125 k-points): 19 s on 4 vCPUs (AMD EPYC).", "r²SCAN single point with band energies, 4 runs (11 atoms, 80 k-points): from 3 s (bands at 210 k-points) to 6 s (bands at 288 k-points) on 16 vCPUs (AMD EPYC), summing to 19 s.", "BoltzTraP2, band interpolation and Boltzmann transport (11 atoms, 5 bands, 591 irreducible k-points): 9 s on 4 vCPUs (Intel Xeon).", "Together these used 6.9 vCPU-minutes."]}}